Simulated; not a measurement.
{"formula": "Ti4Cr9", "space_group": "R-3m", "property": "relaxed structure and formation energy", "method": {"name": "r²SCAN", "program": "dft", "known_error": "On magnetic metals in our tests, it missed measured formation enthalpies by 0.08 eV per atom and volumes by 2% on average. Its competing phases and elements may have used any of our builds. Put on one zero, their energies agreed within 0.13 meV per atom in nine of ten, but about one magnetic run in fifty ended in another state."}, "notes": ["A learned potential took the relaxation's first steps, and DFT finished it. No distortion of lower symmetry was looked for, except any that an order of spins or orbitals brings, so the crystal may be unstable against one.", "The hull is built from a list of measured and predicted phases of these elements, in the same method. Most of those were relaxed by a learned potential and then loosely by DFT, which in a few left the potential's cell as it was.", "In our tests the cohesive energies of 22 transition metals missed by 0.4 eV per atom on average, and a compound carries its elements' errors in proportion.", "The states at the Fermi level are averaged over about 0.1 eV.", "A label such as Ti1 counts that element's sites, in the structure's order.", "The formation energy is relative to ω-Ti (lower in r²SCAN than its usual form) and antiferromagnetic bcc Cr.", "Our list of phases has no other structure of this formula, so none was compared.", "r²SCAN puts the magnetic metals Cr, Fe and Co too low in energy beside many of their compounds, so one that has been made can seem unstable, most of all where that element is among its competing phases. In our tests, the formation energies of CoSb, Co₂P, Zr₂Co, HfCo₂, FeGe, FeSi and Cr₃Si lay about 0.1 to 0.2 eV per atom above measured ones, but those of Pt's alloys with Cr or Fe (CrPt₃, FePt, FePt₃ and Fe₃Pt) lay about as far below.", "r²SCAN can give a metal moments that are too large, or that the real one lacks, and can choose the wrong order."], "structure": {"cell": {"a": 4.751, "c": 26.389}, "sites": [["Ti", "6c", 0, 0, 0.1682], ["Ti", "6c", 0, 0, 0.3518], ["Cr", "3a", 0, 0, 0], ["Cr", "6c", 0, 0, 0.4563], ["Cr", "18h", 0.1654, 0.8346, 0.7429]], "relaxed_in": "r²SCAN", "before_relaxation": {"source": "a calculated one from the Open Quantum Materials Database", "space_group": "R-3m", "cell": {"a": 4.741, "c": 26.092}, "sites": [["Ti", "6c", 0, 0, 0.168], ["Ti", "6c", 0, 0, 0.3525], ["Cr", "3a", 0, 0, 0], ["Cr", "6c", 0, 0, 0.4576], ["Cr", "18h", 0.1652, 0.8348, 0.7432]]}}, "values": {"formation_energy_eV_per_atom": 0.156, "energy_above_hull_meV_per_atom": 156, "cohesive_energy_eV_per_atom": 3.7, "band_gap_eV": 0.0, "states_at_fermi_level_per_eV_per_atom": 0.59, "unenhanced_sommerfeld_coefficient_mJ_per_K2_per_mol_of_atoms": 1.4, "density_g_per_cm3": 6.37, "volume_Å3_per_atom": 13.23, "magnetic_order": "antiferromagnetic", "kind_of_order_is_decided_in_this_method": true, "net_moment_μB_per_formula_unit": 0.0, "dimensions_of_bonding": 3, "is_polar": false, "nearest_neighbours_Å": {"Cr–Cr": 2.3, "Ti–Cr": 2.71}, "neighbours": {"Ti1": "12 Cr at 2.71 to 2.99 Å and 3 Ti at 2.74 Å", "Ti2": "13 Cr at 2.76 to 2.85 Å and 3 Ti at 2.91 Å", "Cr1": "6 Cr at 2.44 Å and 6 Ti at 2.79 Å [icosahedron]", "Cr2": "7 Cr (1 at 2.30 and 6 at 2.68 Å) and 7 Ti (1 at 2.76, 3 at 2.96 and 3 at 2.99 Å)", "Cr3": "7 Cr at 2.36 to 2.68 Å and 5 Ti at 2.71 to 2.85 Å [icosahedron]"}, "lowest_mixture_of_other_formulas": [{"formula": "Cr", "share_of_atoms": 0.692}, {"formula": "Ti", "share_of_atoms": 0.308}], "energy_above_that_mixture_meV_per_atom": 156}, "notes_on_the_results": {"notes": ["The relaxed crystal is itself among the listed phases, one from OQMD."]}, "run_times": {"relaxation_and_ground_state": ["The learned potential PET-OMat, first guess at the structure, which DFT may not use (13 atoms): 13 s on 4 vCPUs (AMD EPYC).", "r²SCAN single point, 2 runs (13 atoms, spin-polarised): 42 s (50 k-points) and 59 s (196 k-points, light settings) on 4 vCPUs (AMD EPYC).", "r²SCAN single point, 2 runs (26 atoms, 128 k-points, spin-polarised, light settings): 53 s to 2.9 min each on 16 vCPUs (AMD EPYC).", "r²SCAN relaxation, 7 runs (spin-polarised): from 23 s (26 atoms, 128 k-points, 6 steps) to 2.0 min (13 atoms, 540 k-points, 4 steps) on 16 vCPUs, summing to 7.7 min.", "r²SCAN single point, 29 runs (13 atoms, light settings): from 13 s (242 k-points) to 1.8 min (242 k-points, spin-polarised) on 4 vCPUs, summing to 25 min.", "r²SCAN single point, 57 runs (spin-polarised): from 12 s (13 atoms, 578 k-points) to 2.0 min (13 atoms, 242 k-points, light settings) on 16 vCPUs, summing to 39 min.", "r²SCAN single point with band energies (26 atoms, 289 k-points, bands at 88 k-points, spin-polarised): 86 s on 16 vCPUs (AMD EPYC).", "Together these used 16 vCPU-hours."]}}